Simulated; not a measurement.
{"formula": "Ba4IrAuI2", "space_group": "P2/m", "property": "plasma frequency and Fermi velocity", "method": {"name": "r²SCAN+rVV10", "program": "Our DFT code and BoltzTraP2 26.3.1", "known_error": "In our tests on 28 metals, its plasma frequencies missed the measured ones by 13% in the median and were mostly too high, most of all in the magnets Fe and FeSn, at 1.7 and 2.6 times the measured."}, "notes": ["BoltzTraP2 interpolated the bands from 501 irreducible k-points. The sums over the Fermi surface are at 300 K, without spin–orbit coupling. The plasma frequency is Drude's, unscreened. All electrons are taken to have one mean free path λ, which isn't calculated. Correlations that make electrons heavier are left out."], "structure": {"cell": {"a": 7.932, "b": 4.563, "c": 8.911, "beta": 106.71}, "sites": [["Ba", "2m", 0.2442, 0, 0.7942], ["Ba", "2n", 0.2185, 0.5, 0.1993], ["Ir", "1a", 0, 0, 0], ["Au", "1e", 0.5, 0.5, 0], ["I", "1f", 0, 0.5, 0.5], ["I", "1g", 0.5, 0, 0.5]], "relaxed_in": "r²SCAN+rVV10", "starting_structure": "a calculated one from the Alexandria database"}, "values": {"plasma_frequency_eV": 2.68, "rms_fermi_velocity_1e5_m_per_s": 3.95, "resistivity_times_mean_free_path_1e-16_ohm_m2": 28.6, "lowest_plasma_frequency_eV": 1.69, "highest_plasma_frequency_eV": 3.17, "resistivity_times_mean_free_path_along_best_axis_1e-16_ohm_m2": 21.9, "resistivity_times_mean_free_path_along_worst_axis_1e-16_ohm_m2": 59.1}, "ground_state": {"method": "r²SCAN+rVV10", "program": "our DFT code", "energy_above_hull_meV_per_atom": 21, "magnetic_order": "none"}, "repeats": [{"of": "a sum over the Fermi surface", "report": ["Fermi surface at 300 K, on the structure that our DFT code relaxed, by BoltzTraP2 on VASP's bands in r²SCAN+rVV10 without spin–orbit coupling.", "The plasma frequency is 3.17 eV along b, 2.95 along a and 1.70 normal to the ab plane, with a root mean square of 2.68. The root-mean-square velocity is 3.96 × 10⁵ m/s. On its own k-mesh and at 300 K, this sum has 0.68 states per eV and atom at the Fermi level.", "With one mean free path for all electrons, the resistivity times that path is 21.9 × 10⁻¹⁶ Ω m² along b, 23.6 along a and 58.8 normal to the ab plane, with a harmonic mean of 28.6.", "Each run chooses its own uniform k-mesh, which here has 1,800 points, so part of any difference from another run may be the mesh's."], "run_times": {"this_calculation": ["BoltzTraP2, band interpolation and Boltzmann transport, 3 runs (8 atoms, 3 bands): from 2 s (75 irreducible k-points) to 3 s (501 irreducible k-points) on 4 vCPUs, summing to 8 s."]}}], "notes_on_the_results": {"notes": ["The plasma frequency is 3.17 eV along b, 2.94 along a and 1.69 normal to the ab plane, with a root mean square of 2.68. On their own k-mesh, these sums have 0.68 states per eV and atom at the Fermi level.", "The resistivity times λ is 21.9 × 10⁻¹⁶ Ω m² along b, 23.6 along a and 59.1 normal to the ab plane, with a harmonic mean of 28.6."]}, "run_times": {"this_property": ["Our DFT code, r²SCAN+rVV10 single point with band energies, 5 runs (8 atoms, 144 k-points): from 17 s (bands at 75 k-points) to 39 s (bands at 501 k-points) on 16 vCPUs (Intel Xeon), summing to 2.3 min.", "BoltzTraP2, band interpolation and Boltzmann transport, 3 runs (8 atoms, 3 bands): from 3 s (75 irreducible k-points) to 3 s (501 irreducible k-points) on 4 vCPUs (AMD EPYC), summing to 9 s.", "Together these used 37 vCPU-minutes."]}}